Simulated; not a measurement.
{"formula": "RbTlCuBr6", "space_group": "P1", "property": "band gap", "method": {"name": "HSE06, without phonons or spin–orbit coupling, but for the values that name the coupling", "program": "dft", "known_error": "In our tests on 44 magnetic insulators of 3d metals, HSE06 missed the measured gap, mostly an edge of absorption, by 0.7 eV on average, and was usually too wide."}, "notes": ["Whether the gap is direct is judged in the zone of the magnetic cell, which is twice as large as the crystal's primitive cell and folds its bands.", "That is with the moments along c, and is only an estimate, since a magnet's band edges may be other states in the two methods.", "The remaining notes are on the crystal's structure and ground state.", "r²SCAN binds monovalent Cu in halides too weakly against divalent Cu and the metal, by 0.3 to 0.5 eV for each Cu atom in our tests against measurement. So it makes the real CuCl, CuBr and CuI unstable, and halides with less Cu too stable.", "r²SCAN+rVV10 can choose the wrong magnetic order, or give one to a crystal that really has none."], "structure": {"cell": {"a": 6.719, "b": 6.748, "c": 7.083, "alpha": 94.91, "beta": 98.37, "gamma": 109.41}, "sites": [["Rb", "1a", 0, 0, 0], ["Tl", "1a", 0.6004, 0.3671, 0.4954], ["Cu", "1a", 0.2188, 0.6864, 0.5614], ["Br", "1a", 0.2722, 0.4694, 0.2897], ["Br", "1a", 0.3429, 0.0621, 0.6931], ["Br", "1a", 0.5179, 0.6443, 0.7731], ["Br", "1a", 0.5715, 0.0718, 0.2171], ["Br", "1a", 0.8999, 0.716, 0.37], ["Br", "1a", 0.9604, 0.4276, 0.7589]], "relaxed_in": "r²SCAN+rVV10", "starting_structure": "a calculated one from the Alexandria database"}, "values": {"band_gap_eV": 2.03, "gap_type": "direct", "least_direct_gap_eV": 2.03, "band_gap_with_spin_orbit_eV": 2.01, "sizes_of_the_largest_moments_within_atomic_spheres_μB": {"Cu": 0.57}}, "ground_state": {"method": "r²SCAN+rVV10", "program": "dft", "energy_above_hull_meV_per_atom": 46, "band_gap_eV": 0.86, "band_gap_with_spin_orbit_eV": 0.84, "magnetic_order": "antiferromagnetic"}, "notes_on_the_results": {"notes": ["The gap with spin–orbit coupling is HSE06's, less the 0.02 eV that the coupling takes from the gap in r²SCAN+rVV10 on this structure."]}, "run_times": {"this_property": ["HSE06 single point with band energies (18 atoms, 18 k-points, bands at 6 k-points, spin-polarised): 80 s on 32 vCPUs (Intel Xeon)."]}}